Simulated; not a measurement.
{"film": "amorphous In–Ga oxide (In:Ga = 2:1)", "defect": "one added H", "method": "Plane-wave PAW DFT in VASP 6.6.1, with the potentials In_d, Ga_d_GW, Zn, O and H, at 450 eV, in a periodic amorphous cell of about 72 metal atoms, made self-consistent at the one k-point (¼, ¼, ¼). Each run begins with a rough one in PBEsol, which in a charged cell gives a BRMIX warning, as it starts from neutral atoms. Every run is a single point at a structure that r²SCAN relaxed in our DFT code, in a cell that a learned potential had quenched. A defect's structure is a minimum from a search about one site. It needn't be the lowest there, nor its charge the stable one. The cell has one defect for about 100 O, and a uniform background cancels any charge. Its O are matched to the perfect film's by the least movement, which also names any vacant site, and a distance from the defect is from the nearest of that site and its H. r²SCAN and LAK are meta-GGAs, and HSE06 is a screened hybrid. A shift is a core electron's binding energy, as XPS sees it, less its element's mean in the perfect cell. An initial-state shift has no hole, and is that of the depth of r²SCAN's 1s level, for the metals too. A shift with the hole comes from the cost in total energy of taking an electron from one atom's O 1s, In 3d, Ga 2p or Zn 2p shell and out of the cell, while the valence electrons relax, without spin, and the atoms and the other core electrons are held. That cost less the 1s level's depth is set against its mean over eight O, or two atoms of that metal, drawn at random from the perfect cell, and the difference is added to the initial-state shift. A defect's cell is aligned with the perfect one on the levels of the half of the atoms that lie furthest from the defect. The atoms described are any hydroxyl's O, the nearest metal to any H on metal and, where electrons are trapped, the nearby metal or pair of metals whose spheres gain most s electrons in r²SCAN. Beside an H, those must also match the metals that hold the electrons in our DFT code. If that leaves no O or no metal, the most changed one is added, which is that within 4 Å whose 1s level the defect moves most, up or down. In, Ga and Zn count as bonded to O within 2.65, 2.35 and 2.5 Å, and to H within 2.45, 2.2 and 2.25, and H to O within 1.3.", "film's_making": "The film is modelled by 8 cubic, periodic and stoichiometric cells of 180 atoms, with no surface and no hydrogen of their own. A learned potential cooled each from a melt, at 10 K/ps from 1,900 to 700 K, at no pressure. r²SCAN relaxed the cells to zero pressure, though a cube keeps a shear stress of about 1 GPa, and aged them: it put a vacancy (neutral, and +2) or a proton at each O, or a hydride beside each metal atom, relaxed, undid that and relaxed again, and kept any form that was over 0.04 eV lower with no O–O or metal–metal bond. A wider search can still find lower ones. A sputtered or ALD film isn't made so, and its structure may differ.", "known_errors": "An initial-state shift can have the wrong sign beside a defect: in our first 450 or so defects, r²SCAN's hole added 0.4 to 1.0 eV at a hydroxyl, and took 0.3 to 1.0 eV from a metal with trapped electrons, 0.2 ± 0.1 from a hydride's metal and 0.1 ± 0.2 from an O beside a vacancy. Beside a charged defect that was alone, with no free carriers, the shifts would be roughly 0.2 eV higher for each positive charge and lower for each negative one, which can be 100% of them, and that isn't added. The few drawn atoms leave the zero of the shifts with a hole unsure by about 0.04 eV, or 8% of a shift of 0.5 eV. In five defects' cells, a cutoff of 600 eV or four k-points moved r²SCAN's shifts by at most 0.01 eV, or 2% of their mean size. Between gases, such shifts were within about 5% of those of PySCF with all electrons, though each metal had only two or three gases. No larger cell was tried, and no second code has repeated a film.", "lab_check": "Against hydroxyls' measured O 1s shifts in eight crystalline hydroxides and oxyhydroxides, r²SCAN's were 14% (0.16 eV) off on average, mostly too small, which passes our bar of 25%. LAK's and HSE06's were 12% off. In amorphous InGaZnO₄, ZnGa₂O₄ and ZnAl₂O₄, seven separations of O 1s from a metal's line, less the same in that metal's own oxide, were 92% (0.23 eV) off in r²SCAN, which misses that bar, though the sources themselves scatter by 0.1 to 0.3 eV. The shifts of metal–metal bonds in GaSe and InSe had the right sign and were 33% too small, but are too few for a test. No shift at a vacancy or a hydride was checked.", "series": "XPS shifts: added H atoms in amorphous In–Ga oxide (In:Ga = 2:1)", "cell": {"name": "cell 1, site 159", "atoms_with_no_defect": "In48 Ga24 O108", "side_Å": 13.25, "film's_density_g/cm³": 6.44}, "charge": "−1", "hydrogen_is": "a hydroxyl", "atoms_within_4_Å_of_the_defect_or_described_below,_by_their_numbers_in_this_cell,_xyz_in_Å": "H 180: 0.00 0.00 0.00; O 176: -0.86 0.44 0.30; O 80: 1.34 -0.46 -0.79; Ga 53: -0.62 2.23 -0.52; In 23: -1.04 -0.27 2.48; In 6: -2.58 -0.85 -0.45; In 10: 0.20 -1.69 -2.22; O 128: -1.53 -0.54 -2.30; O 139: 0.74 -1.46 2.29; O 116: 0.35 1.97 -2.11; O 90: -1.91 -1.95 1.37; O 154: 0.68 2.98 0.73; O 166: -0.35 -3.04 -0.73; In 40: 2.20 1.00 -2.10; Ga 55: 2.90 -1.40 -0.46; In 38: 0.08 -3.04 1.22; O 159: -0.08 1.53 2.96; O 153: 3.24 1.92 -0.41; Ga 70: 2.50 2.65 1.07; Ga 50: -0.39 3.21 2.26; In 29: -2.88 3.49 -0.25", "about_this_form": ["In r²SCAN this form's highest filled level lies over the conduction edge or within 0.3 eV of it, so in a larger cell the band may take its electrons.", "Its H is bonded as at charge +1, and metals nearby trap the two further electrons. Except in Ga-rich films with no In, such forms nearly always lie over their site's form at +1 in HSE06, even with the Fermi level at the conduction edge."], "atoms": [{"line": "O 1s of atom 176", "is": "a hydroxyl's O", "neighbours_(and_how_many_O_each_metal_has)": "Ga at 1.98 Å (3 O), In at 2.28 Å (5 O), In at 2.30 Å (6 O); H at 1.009 Å", "from_the_defect_Å": 1.01, "in_the_perfect_film": "Ga at 1.81 Å (4 O), In at 2.09 Å (5 O), In at 2.13 Å (6 O)", "moved_from_there_Å": 0.57, "initial-state_shift_in_r²SCAN_eV": 0.91, "of_which_the_change_from_the_perfect_film_eV": 1.26, "shift_with_the_hole_eV": {"r²SCAN": 1.26, "LAK": 1.31, "HSE06": 1.21}}, {"line": "Ga 2p of atom 53", "is": "a metal with a share of the trapped electrons", "neighbours": "O at 1.88, 1.95 and 1.98 Å; nearest metal In at 2.60 Å", "from_the_defect_Å": 2.37, "in_the_perfect_film": "O at 1.81, 1.86, 1.88 and 1.88 Å; nearest metal In at 3.11 Å", "moved_from_there_Å": 1.3, "s_electrons_gained_in_r²SCAN": 0.14, "initial-state_shift_in_r²SCAN_eV": 0.32, "of_which_the_change_from_the_perfect_film_eV": 0.44, "shift_with_the_hole_eV": {"r²SCAN": -0.38, "LAK": -0.45, "HSE06": -0.48}}, {"line": "In 3d of atom 29", "is": "a metal with a share of the trapped electrons", "neighbours": "O at 2.10, 2.15, 2.25 and 2.27 Å; nearest metal Ga at 2.60 Å", "from_the_defect_Å": 4.53, "in_the_perfect_film": "O at 2.07, 2.08, 2.11, 2.11 and 2.43 Å; nearest metal In at 3.09 Å", "moved_from_there_Å": 0.63, "s_electrons_gained_in_r²SCAN": 0.1, "initial-state_shift_in_r²SCAN_eV": 0.04, "of_which_the_change_from_the_perfect_film_eV": 0.04, "shift_with_the_hole_eV": {"r²SCAN": -0.51, "LAK": -0.61, "HSE06": -0.62}}], "other_atoms_within_4_Å": {"columns": "the atom (and its neighbours), its distance from the defect in Å, its initial-state shift in r²SCAN, and the change in that from the perfect film, in eV", "rows": ["O 80 (In2Ga) 1.62 0.17 0.37", "In 23 (6 O) 2.71 -0.41 0.22", "In 6 (5 O) 2.75 0.16 0.08", "In 10 (5 O) 2.80 -0.14 -0.10", "O 128 (In3, was In2Ga) 2.82 -0.68 -0.67", "O 139 (In3) 2.82 -0.42 0.18", "O 116 (InGa2) 2.91 0.46 0.16", "O 90 (In4) 3.05 -0.12 0.21", "O 154 (Ga3, was InGa2) 3.14 0.48 0.35", "O 166 (In3) 3.15 -0.50 0.10", "In 40 (6 O) 3.20 0.26 0.11", "Ga 55 (4 O) 3.25 0.37 0.29", "In 38 (5 O) 3.28 -0.44 0.22", "O 159 (In2Ga) 3.33 -0.21 -0.09", "O 153 (In2Ga) 3.79 -0.09 0.09", "Ga 70 (4 O) 3.79 0.07 0.07", "Ga 50 (4 O) 3.95 -0.21 0.07"]}, "initial-state_shifts_in_r²SCAN_of_the_cell's_107_O_other_than_a_hydroxyl's": {"mean_change_from_the_perfect_film_of_the_9_within_4_Å_eV": 0.08, "greatest_eV": {"here": 1.07, "at_the_same_sites_in_the_perfect_film": 1.0}, "number_over_+0.8_eV": {"here": 2, "at_the_same_sites_in_the_perfect_film": 2}}, "rough_addition_to_the_shifts_beside_the_defect_if_it_were_alone,_with_no_background_or_free_carriers,_as_a_point_charge_in_the_film's_calculated_static_permittivity_eV": -0.17, "mean_seconds_for_one_hole_on_16_vCPUs,_with_the_last_two_starting_from_r²SCAN's_orbitals": {"the start in PBEsol": 266, "r²SCAN": 427, "LAK": 509, "HSE06": 2474}, "run_times": ["r²SCAN ground state, with core levels and field gradients, in VASP, 2 runs (180 to 181 atoms): 768 to 1,201 s each on 16 vCPUs (AMD EPYC).", "single points with a core hole in r²SCAN, then LAK, then HSE06, in VASP, 3 runs (181 atoms): 3,152 to 4,282 s each on 16 vCPUs (AMD EPYC, Intel Xeon).", "LAK ground state, with core levels and field gradients, in VASP (181 atoms): 913 s on 16 vCPUs (AMD EPYC).", "HSE06 ground state, with core levels and field gradients, in VASP (181 atoms): 2,800 s on 16 vCPUs (Intel Xeon)."]}